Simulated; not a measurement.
{"material": "amorphous Zn₀.₆Sc₀.₄O₁.₀₃N₀.₁₁ on GaN", "family": "amorphous insulators on GaN and silicon carbide", "design": {"channel": "GaN", "host": "Zn", "guest": "Sc", "share": 0.4, "nitrogen": 0.1}, "what": "one periodic stack of amorphous Zn₀.₆Sc₀.₄O₁.₀₃N₀.₁₁ and GaN(0001), with two interfaces", "formula": "Ga120Sc24Zn36H18N128O69", "method": "Quenched from the melt with the learned potential PET-MAD, and partly relaxed in r²SCAN with the channel's inner planes held. The barriers use this stack's line-up, HSE06 edges for the channel, and dielectric-dependent PBE0 edges for the vibrating glass. The channel is two mirrored halves, whose backs are capped with hydrogen and face each other across a gap.", "check_against_measurements": {"summary": "Barriers for holes were compared with 18 photoemission values from three groups, mostly of simple oxides on GaN. A change of insulator within one group's values was 0.63 eV off, against 1.03 eV for predicting no change, but among the metal oxides alone it was hardly better than predicting no change. Barriers for electrons failed the same check (1.6 eV off, no better than no change), and oxynitrides, the interface's own dipole and the other properties are unchecked.", "properties": {"barrier for holes": {"bar": "missed, with an error in a change of 0.63 eV, where 0.5 was allowed and predicting no change gives 1.03", "least_change_taken_as_resolved": "0.65 eV"}}, "failed": {"barrier for electrons": "an error in a change of 1.63 eV, against a bar of 0.50 and 1.60 for predicting no change"}}, "known_limit": "Against 12 measured cases on GaN and SiC, ten of this method's conduction edges were within about 0.8 eV, as often high as low. MgO's was about 3 eV too low, and that of an oxide of Al and Ti 1.5 eV too high. So a change in the barrier for electrons between insulators was no better than predicting none.", "caveats": ["By our own rule, a cell is partly crystallised if its cations' strongest Bragg peak is over half a perfect crystal's. Glassy ones have 0.15 to 0.4 of it, and some lie between.", "The hybrid's gaps of these glasses can miss those of real films by about 2 eV either way. Silica's is 9.9 eV against a measured 8.9 (Afanas'ev and Stesmans, 2000), and MgO's barriers on GaN are 2.3 eV for holes and 0.1 for electrons, against a measured 1.2 and 2.8 (Supardan and colleagues, 2019)."], "against_photoemission": "This very pair wasn't compared. In the check's ZnO on GaN, the barrier for holes is 0.71 eV below one group's measured value. Nitrogen moves the valence edge, and this design may miss by another amount.", "quench_ps": 14.4, "partly_crystallised": false, "strongest_bragg_peak_of_the_cations": 0.414, "barriers_ev": {"electrons": 0.621, "holes": -0.095}, "r2scan_gap_at_one_k_point_ev": 1.74, "largest_force_left_ev_angstrom": 0.136, "structure_from_learned_potential": {"lattice_angstrom": [[9.567, 5.524, 0.0], [-9.567, 5.524, 0.0], [0.0, 0.0, 48.996]], "sites_fractional": [["Ga", 0.0029, 0.5026, 0.5717], ["Ga", 0.1687, 0.8345, 0.5698], ["Ga", 0.9999, 0.0017, 0.5707], ["Ga", 0.1682, 0.3355, 0.5722], ["Ga", 0.337, 0.666, 0.5723], ["Ga", 0.3348, 0.1687, 0.572], ["Ga", 0.5012, 0.499, 0.5753], ["Ga", 0.6658, 0.8309, 0.5718], ["Ga", 0.4986, 0.9986, 0.5744], ["Ga", 0.6712, 0.3355, 0.5742], ["Ga", 0.8331, 0.6673, 0.5721], ["Ga", 0.8301, 0.1643, 0.5726], ["N", 0.1706, 0.6669, 0.559], ["N", 0.3355, 0.0025, 0.5591], ["N", 0.1682, 0.1689, 0.5593], ["N", 0.3357, 0.4996, 0.5596], ["N", 0.5003, 0.834, 0.5597], ["N", 0.503, 0.3342, 0.5601], ["N", 0.666, 0.6647, 0.5595], ["N", 0.8316, 0.9995, 0.5592], ["N", 0.6653, 0.1656, 0.56], ["N", 0.8359, 0.5018, 0.5596], ["N", 0.9996, 0.8338, 0.5589], ["N", 0.9985, 0.3324, 0.5599], ["Ga", 0.1674, 0.6662, 0.5193], ["Ga", 0.3348, 0.0011, 0.5195], ["Ga", 0.1675, 0.1673, 0.5194], ["Ga", 0.3344, 0.5, 0.5199], ["Ga", 0.5, 0.834, 0.5198], ["Ga", 0.501, 0.3341, 0.5203], ["Ga", 0.666, 0.6657, 0.5199], ["Ga", 0.8326, 0.0, 0.5194], ["Ga", 0.666, 0.1666, 0.5202], ["Ga", 0.833, 0.4997, 0.5197], ["Ga", 0.9994, 0.833, 0.5192], ["Ga", 0.9996, 0.3329, 0.5198], ["N", 0.0, 0.5, 0.5066], ["N", 0.1667, 0.8333, 0.5066], ["N", 0.0, 0.0, 0.5066], ["N", 0.1667, 0.3333, 0.5066], ["N", 0.3333, 0.6667, 0.5066], ["N", 0.3333, 0.1667, 0.5066], ["N", 0.5, 0.5, 0.5066], ["N", 0.6667, 0.8333, 0.5066], ["N", 0.5, 0.0, 0.5066], ["N", 0.6667, 0.3333, 0.5066], ["N", 0.8333, 0.6667, 0.5066], ["N", 0.8333, 0.1667, 0.5066], ["Ga", 0.0, 0.5, 0.4666], ["Ga", 0.1667, 0.8333, 0.4666], ["Ga", 0.0, 0.0, 0.4666], ["Ga", 0.1667, 0.3333, 0.4666], ["Ga", 0.3333, 0.6667, 0.4666], ["Ga", 0.3333, 0.1667, 0.4666], ["Ga", 0.5, 0.5, 0.4666], ["Ga", 0.6667, 0.8333, 0.4666], ["Ga", 0.5, 0.0, 0.4666], ["Ga", 0.6667, 0.3333, 0.4666], ["Ga", 0.8333, 0.6667, 0.4666], ["Ga", 0.8333, 0.1667, 0.4666], ["N", 0.1667, 0.6667, 0.4536], ["N", 0.3333, 1.0, 0.4536], ["N", 0.1667, 0.1667, 0.4536], ["N", 0.3333, 0.5, 0.4536], ["N", 0.5, 0.8333, 0.4536], ["N", 0.5, 0.3333, 0.4536], ["N", 0.6667, 0.6667, 0.4536], ["N", 0.8333, 1.0, 0.4536], ["N", 0.6667, 0.1667, 0.4536], ["N", 0.8333, 0.5, 0.4536], ["N", 0.0, 0.8333, 0.4536], ["N", 1.0, 0.3333, 0.4536], ["Ga", 0.1667, 0.6667, 0.4136], ["Ga", 0.3333, 1.0, 0.4136], ["Ga", 0.1667, 0.1667, 0.4136], ["Ga", 0.3333, 0.5, 0.4136], ["Ga", 0.5, 0.8333, 0.4136], ["Ga", 0.5, 0.3333, 0.4136], ["Ga", 0.6667, 0.6667, 0.4136], ["Ga", 0.8333, 1.0, 0.4136], ["Ga", 0.6667, 0.1667, 0.4136], ["Ga", 0.8333, 0.5, 0.4136], ["Ga", 0.0, 0.8333, 0.4136], ["Ga", 1.0, 0.3333, 0.4136], ["N", 0.0, 0.5, 0.4006], ["N", 0.1667, 0.8333, 0.4006], ["N", 0.0, 0.0, 0.4006], ["N", 0.1667, 0.3333, 0.4006], ["N", 0.3333, 0.6667, 0.4006], ["N", 0.3333, 0.1667, 0.4006], ["N", 0.5, 0.5, 0.4006], ["N", 0.6667, 0.8333, 0.4006], ["N", 0.5, 0.0, 0.4006], ["N", 0.6667, 0.3333, 0.4006], ["N", 0.8333, 0.6667, 0.4006], ["N", 0.8333, 0.1667, 0.4006], ["Ga", 0.0, 0.5, 0.3606], ["Ga", 0.1667, 0.8333, 0.3606], ["Ga", 0.0, 0.0, 0.3606], ["Ga", 0.1667, 0.3333, 0.3606], ["Ga", 0.3333, 0.6667, 0.3606], ["Ga", 0.3333, 0.1667, 0.3606], ["Ga", 0.5, 0.5, 0.3606], ["Ga", 0.6667, 0.8333, 0.3606], ["Ga", 0.5, 0.0, 0.3606], ["Ga", 0.6667, 0.3333, 0.3606], ["Ga", 0.8333, 0.6667, 0.3606], ["Ga", 0.8333, 0.1667, 0.3606], ["N", 0.1667, 0.6667, 0.3476], ["N", 0.3333, 1.0, 0.3476], ["N", 0.1667, 0.1667, 0.3476], ["N", 0.3333, 0.5, 0.3476], ["N", 0.5, 0.8333, 0.3476], ["N", 0.5, 0.3333, 0.3476], ["N", 0.6667, 0.6667, 0.3476], ["N", 0.8333, 1.0, 0.3476], ["N", 0.6667, 0.1667, 0.3476], ["N", 0.8333, 0.5, 0.3476], ["N", 0.0, 0.8333, 0.3476], ["N", 1.0, 0.3333, 0.3476], ["H", 0.3333, 1.0, 0.3267], ["H", 0.1667, 0.1667, 0.3267], ["H", 0.3333, 0.5, 0.3267], ["H", 0.5, 0.8333, 0.3267], ["H", 0.6667, 0.6667, 0.3267], ["H", 0.6667, 0.1667, 0.3267], ["H", 0.8333, 0.5, 0.3267], ["H", 0.0, 0.8333, 0.3267], ["H", 1.0, 0.3333, 0.3267], ["Ga", 0.9966, 0.4984, 0.0015], ["Ga", 0.1689, 0.8373, 0.9995], ["Ga", 0.0013, 0.0007, 0.0073], ["Ga", 0.166, 0.3384, 0.9992], ["Ga", 0.332, 0.67, 0.0016], ["Ga", 0.341, 0.1682, 0.0004], ["Ga", 0.4972, 0.5005, 0.9996], ["Ga", 0.6661, 0.8314, 0.9995], ["Ga", 0.5052, 0.0017, 0.999], ["Ga", 0.6674, 0.3332, 0.0013], ["Ga", 0.8303, 0.6638, 0.9985], ["Ga", 0.8361, 0.1662, 0.9999], ["N", 0.1636, 0.6687, 0.0131], ["N", 0.3363, 0.9993, 0.013], ["N", 0.1698, 0.1698, 0.012], ["N", 0.3302, 0.5014, 0.0136], ["N", 0.5014, 0.8347, 0.0134], ["N", 0.5015, 0.3355, 0.0139], ["N", 0.668, 0.6673, 0.0129], ["N", 0.8333, 0.9989, 0.0134], ["N", 0.67, 0.1663, 0.0132], ["N", 0.8325, 0.5014, 0.0138], ["N", 0.9991, 0.8318, 0.0126], ["N", 0.9991, 0.3323, 0.0136], ["Ga", 0.1664, 0.6669, 0.0531], ["Ga", 0.3343, 0.9997, 0.0528], ["Ga", 0.1694, 0.1695, 0.0534], ["Ga", 0.3335, 0.5003, 0.0531], ["Ga", 0.5003, 0.8339, 0.053], ["Ga", 0.5008, 0.3344, 0.0532], ["Ga", 0.6669, 0.6665, 0.0525], ["Ga", 0.8311, 0.9997, 0.0538], ["Ga", 0.6668, 0.1664, 0.0529], ["Ga", 0.833, 0.5002, 0.0532], ["Ga", 0.9996, 0.8305, 0.0535], ["Ga", 1.0, 0.3331, 0.0531], ["N", 0.0, 0.5, 0.0661], ["N", 0.1667, 0.8333, 0.0661], ["N", 0.0, 0.0, 0.0661], ["N", 0.1667, 0.3333, 0.0661], ["N", 0.3333, 0.6667, 0.0661], ["N", 0.3333, 0.1667, 0.0661], ["N", 0.5, 0.5, 0.0661], ["N", 0.6667, 0.8333, 0.0661], ["N", 0.5, 0.0, 0.0661], ["N", 0.6667, 0.3333, 0.0661], ["N", 0.8333, 0.6667, 0.0661], ["N", 0.8333, 0.1667, 0.0661], ["Ga", 0.0, 0.5, 0.106], ["Ga", 0.1667, 0.8333, 0.106], ["Ga", 0.0, 0.0, 0.106], ["Ga", 0.1667, 0.3333, 0.106], ["Ga", 0.3333, 0.6667, 0.106], ["Ga", 0.3333, 0.1667, 0.106], ["Ga", 0.5, 0.5, 0.106], ["Ga", 0.6667, 0.8333, 0.106], ["Ga", 0.5, 0.0, 0.106], ["Ga", 0.6667, 0.3333, 0.106], ["Ga", 0.8333, 0.6667, 0.106], ["Ga", 0.8333, 0.1667, 0.106], ["N", 0.1667, 0.6667, 0.1191], ["N", 0.3333, 1.0, 0.1191], ["N", 0.1667, 0.1667, 0.1191], ["N", 0.3333, 0.5, 0.1191], ["N", 0.5, 0.8333, 0.1191], ["N", 0.5, 0.3333, 0.1191], ["N", 0.6667, 0.6667, 0.1191], ["N", 0.8333, 1.0, 0.1191], ["N", 0.6667, 0.1667, 0.1191], ["N", 0.8333, 0.5, 0.1191], ["N", 0.0, 0.8333, 0.1191], ["N", 1.0, 0.3333, 0.1191], ["Ga", 0.1667, 0.6667, 0.159], ["Ga", 0.3333, 1.0, 0.159], ["Ga", 0.1667, 0.1667, 0.159], ["Ga", 0.3333, 0.5, 0.159], ["Ga", 0.5, 0.8333, 0.159], ["Ga", 0.5, 0.3333, 0.159], ["Ga", 0.6667, 0.6667, 0.159], ["Ga", 0.8333, 1.0, 0.159], ["Ga", 0.6667, 0.1667, 0.159], ["Ga", 0.8333, 0.5, 0.159], ["Ga", 0.0, 0.8333, 0.159], ["Ga", 1.0, 0.3333, 0.159], ["N", 0.0, 0.5, 0.1721], ["N", 0.1667, 0.8333, 0.1721], ["N", 0.0, 0.0, 0.1721], ["N", 0.1667, 0.3333, 0.1721], ["N", 0.3333, 0.6667, 0.1721], ["N", 0.3333, 0.1667, 0.1721], ["N", 0.5, 0.5, 0.1721], ["N", 0.6667, 0.8333, 0.1721], ["N", 0.5, 0.0, 0.1721], ["N", 0.6667, 0.3333, 0.1721], ["N", 0.8333, 0.6667, 0.1721], ["N", 0.8333, 0.1667, 0.1721], ["Ga", 0.0, 0.5, 0.212], ["Ga", 0.1667, 0.8333, 0.212], ["Ga", 0.0, 0.0, 0.212], ["Ga", 0.1667, 0.3333, 0.212], ["Ga", 0.3333, 0.6667, 0.212], ["Ga", 0.3333, 0.1667, 0.212], ["Ga", 0.5, 0.5, 0.212], ["Ga", 0.6667, 0.8333, 0.212], ["Ga", 0.5, 0.0, 0.212], ["Ga", 0.6667, 0.3333, 0.212], ["Ga", 0.8333, 0.6667, 0.212], ["Ga", 0.8333, 0.1667, 0.212], ["N", 0.1667, 0.6667, 0.2251], ["N", 0.3333, 1.0, 0.2251], ["N", 0.1667, 0.1667, 0.2251], ["N", 0.3333, 0.5, 0.2251], ["N", 0.5, 0.8333, 0.2251], ["N", 0.5, 0.3333, 0.2251], ["N", 0.6667, 0.6667, 0.2251], ["N", 0.8333, 1.0, 0.2251], ["N", 0.6667, 0.1667, 0.2251], ["N", 0.8333, 0.5, 0.2251], ["N", 0.0, 0.8333, 0.2251], ["N", 1.0, 0.3333, 0.2251], ["H", 0.3333, 1.0, 0.2459], ["H", 0.1667, 0.1667, 0.2459], ["H", 0.3333, 0.5, 0.2459], ["H", 0.5, 0.8333, 0.2459], ["H", 0.6667, 0.6667, 0.2459], ["H", 0.6667, 0.1667, 0.2459], ["H", 0.8333, 0.5, 0.2459], ["H", 0.0, 0.8333, 0.2459], ["H", 1.0, 0.3333, 0.2459], ["Sc", 0.0601, 0.516, 0.8849], ["Zn", 0.8336, 0.8413, 0.6275], ["O", 0.3246, 0.6841, 0.9633], ["Zn", 0.4586, 0.4644, 0.6872], ["O", 0.1724, 0.994, 0.705], ["Zn", 0.3428, 0.3278, 0.9443], ["Sc", 0.6639, 0.4047, 0.793], ["Sc", 0.1638, 0.5153, 0.9403], ["O", 0.1007, 0.4787, 0.705], ["Sc", 0.1774, 0.5093, 0.6337], ["Sc", 0.2232, 0.1807, 0.7302], ["O", 0.5316, 0.822, 0.914], ["Zn", 0.5023, 0.5141, 0.8346], ["Sc", 0.6632, 0.4913, 0.6341], ["O", 0.0135, 0.6972, 0.7023], ["O", 0.0404, 0.1541, 0.7106], ["N", 0.4873, 0.5047, 0.9618], ["O", 0.8822, 0.8471, 0.7025], ["O", 0.3915, 0.9853, 0.6857], ["Zn", 0.4901, 0.0534, 0.7918], ["O", 0.2304, 0.7029, 0.8116], ["O", 0.0537, 0.8689, 0.6534], ["Zn", 0.873, 0.5673, 0.7551], ["Zn", 0.649, 0.9818, 0.6274], ["Sc", 0.1525, 0.3486, 0.6883], ["O", 0.5329, 0.0581, 0.7524], ["O", 0.2066, 0.2416, 0.7699], ["O", 0.3425, 0.663, 0.611], ["Sc", 0.6772, 0.9902, 0.9354], ["N", 0.6831, 0.3402, 0.6132], ["Zn", 0.3422, 0.8533, 0.9433], ["Zn", 0.6808, 0.7221, 0.7357], ["N", 0.382, 0.5321, 0.8105], ["Zn", 0.6504, 0.4957, 0.9491], ["Zn", 0.453, 0.2059, 0.8361], ["O", 0.1665, 0.8337, 0.6075], ["O", 0.5049, 0.5536, 0.8729], ["O", 0.99, 0.4905, 0.9637], ["O", 0.3293, 0.1638, 0.6112], ["Sc", 0.0124, 0.1897, 0.9328], ["O", 0.8469, 0.0644, 0.9097], ["Zn", 0.2105, 0.0183, 0.9392], ["O", 0.1043, 0.6415, 0.9172], ["O", 0.163, 0.8465, 0.9614], ["N", 0.5034, 0.499, 0.6136], ["O", 0.0072, 0.3464, 0.6538], ["Sc", 0.5191, 0.1811, 0.9362], ["Sc", 0.5074, 0.6631, 0.6354], ["Zn", 0.7203, 0.8678, 0.6816], ["O", 0.4631, 0.1999, 0.874], ["Zn", 0.5021, 0.385, 0.8844], ["O", 0.8331, 0.6501, 0.9606], ["Sc", 0.8121, 0.6558, 0.6879], ["O", 0.1886, 0.4979, 0.7641], ["Zn", 0.0579, 0.2944, 0.773], ["O", 0.3541, 0.9961, 0.9184], ["Sc", 0.8465, 0.3175, 0.8256], ["O", 0.8574, 0.5411, 0.6593], ["O", 0.6582, 0.8382, 0.9624], ["Zn", 0.2118, 0.4813, 0.8293], ["O", 0.5455, 0.9061, 0.7972], ["O", 0.2233, 0.5532, 0.8647], ["O", 0.6719, 0.2273, 0.8], ["Zn", 0.3075, 0.8779, 0.8304], ["O", 0.5206, 0.0092, 0.9613], ["Zn", 0.4907, 0.8787, 0.694], ["Zn", 0.5966, 0.9741, 0.8382], ["O", 0.8439, 0.725, 0.7518], ["O", 0.8898, 0.3907, 0.8647], ["O", 0.176, 0.6872, 0.6537], ["Sc", 0.3603, 0.004, 0.7294], ["O", 0.3586, 0.8071, 0.7278], ["N", 0.6681, 0.906, 0.7187], ["O", 0.5098, 0.6747, 0.7572], ["Sc", 0.0312, 0.8277, 0.7337], ["O", 0.8777, 0.1777, 0.7579], ["Zn", 0.1611, 0.9996, 0.6233], ["O", 0.8276, 0.1572, 0.6114], ["Zn", 0.4347, 0.1749, 0.6805], ["O", 0.3258, 0.5566, 0.9164], ["Sc", 0.083, 0.5712, 0.7884], ["O", 0.0739, 0.6782, 0.7551], ["Sc", 0.9992, 0.1729, 0.6327], ["Zn", 0.5688, 0.3863, 0.7341], ["Sc", 0.5344, 0.8647, 0.7517], ["Sc", 0.4861, 0.6715, 0.9433], ["Zn", 0.8308, 0.3167, 0.9472], ["Sc", 0.818, 0.2023, 0.8864], ["Zn", 0.1828, 0.8421, 0.6795], ["O", 0.0353, 0.3728, 0.8104], ["Zn", 0.7304, 0.2161, 0.7592], ["Zn", 0.8509, 0.0658, 0.7264], ["O", 0.1633, 0.3396, 0.6103], ["O", 0.7323, 0.3842, 0.7486], ["Zn", 0.33, 0.8276, 0.6267], ["O", 0.877, 0.4993, 0.7995], ["O", 0.6874, 0.1802, 0.9173], ["O", 0.6873, 0.676, 0.6579], ["O", 0.3295, 0.5041, 0.6603], ["Sc", 0.4163, 0.675, 0.8824], ["O", 0.1555, 0.3481, 0.9617], ["O", 0.7655, 0.1314, 0.8477], ["Zn", 0.8496, 0.3405, 0.6264], ["O", 0.5847, 0.4017, 0.8294], ["Zn", 0.5115, 0.173, 0.6207], ["O", 0.0154, 0.5162, 0.6101], ["O", 0.8489, 0.1558, 0.962], ["O", 0.4965, 0.3414, 0.6617], ["O", 0.6312, 0.5515, 0.7101], ["Zn", 0.3367, 0.3345, 0.6306], ["Zn", 0.192, 0.6169, 0.7327], ["N", 0.4292, 0.871, 0.8594], ["O", 0.5112, 0.4074, 0.7706], ["Zn", 0.003, 0.5328, 0.6817], ["Zn", 0.4215, 0.7173, 0.8053], ["O", 0.3621, 0.1685, 0.9635], ["O", 0.6634, 0.8254, 0.6099], ["O", 0.8382, 0.6726, 0.6107], ["O", 0.3075, 0.3769, 0.7143], ["O", 0.5282, 0.3574, 0.9215], ["O", 0.1602, 0.1951, 0.6583], ["O", 0.8673, 0.9965, 0.6559], ["O", 0.1671, 0.1549, 0.9285], ["O", 0.007, 0.3521, 0.9126], ["Zn", 0.0015, 0.6683, 0.9459], ["Sc", 0.0329, 0.0103, 0.6802], ["Zn", 0.252, 0.1101, 0.7875], ["Zn", 0.4207, 0.0101, 0.8813], ["N", 0.4903, 0.9942, 0.6138], ["Sc", 0.0074, 0.682, 0.6308], ["O", 0.5506, 0.8418, 0.6597], ["O", 0.205, 0.9965, 0.7541], ["N", 0.3403, 0.0524, 0.8131], ["Sc", 0.373, 0.4769, 0.7695], ["O", 0.9998, 0.0094, 0.6085], ["O", 0.4236, 0.208, 0.7201], ["O", 0.675, 0.3309, 0.9636]]}, "structure_after_r2scan": {"lattice_angstrom": [[9.567, 5.524, 0.0], [-9.567, 5.524, 0.0], [0.0, 0.0, 48.996]], "sites_fractional": [["Ga", 0.0021, 0.5021, 0.5718], ["Ga", 0.1675, 0.8335, 0.5699], ["Ga", 0.999, 0.001, 0.5708], ["Ga", 0.1671, 0.3349, 0.5725], ["Ga", 0.336, 0.665, 0.5724], ["Ga", 0.3337, 0.1682, 0.5722], ["Ga", 0.5004, 0.4982, 0.5752], ["Ga", 0.6649, 0.8301, 0.5719], ["Ga", 0.4975, 0.9978, 0.5743], ["Ga", 0.6702, 0.3346, 0.5742], ["Ga", 0.8322, 0.6665, 0.5721], ["Ga", 0.8292, 0.1638, 0.5726], ["N", 0.1699, 0.6662, 0.559], ["N", 0.3342, 0.002, 0.5591], ["N", 0.1675, 0.1686, 0.5593], ["N", 0.3345, 0.4989, 0.5597], ["N", 0.4994, 0.833, 0.5596], ["N", 0.502, 0.3332, 0.5601], ["N", 0.6655, 0.6643, 0.5595], ["N", 0.8309, 0.9989, 0.5592], ["N", 0.6645, 0.165, 0.5599], ["N", 0.8352, 0.5013, 0.5595], ["N", 0.9987, 0.8333, 0.5588], ["N", 0.9978, 0.332, 0.5599], ["Ga", 0.1674, 0.6662, 0.5194], ["Ga", 0.3346, 0.0012, 0.5196], ["Ga", 0.1675, 0.1674, 0.5196], ["Ga", 0.3342, 0.5, 0.52], ["Ga", 0.4998, 0.8338, 0.5199], ["Ga", 0.5008, 0.334, 0.5204], ["Ga", 0.6659, 0.6657, 0.5199], ["Ga", 0.8325, 0.9999, 0.5195], ["Ga", 0.6659, 0.1665, 0.5202], ["Ga", 0.833, 0.4997, 0.5198], ["Ga", 0.9992, 0.8329, 0.5193], ["Ga", 0.9996, 0.3329, 0.5199], ["N", 0.0, 0.5, 0.5066], ["N", 0.1667, 0.8333, 0.5066], ["N", 0.0, 0.0, 0.5066], ["N", 0.1667, 0.3333, 0.5066], ["N", 0.3333, 0.6667, 0.5066], ["N", 0.3333, 0.1667, 0.5066], ["N", 0.5, 0.5, 0.5066], ["N", 0.6667, 0.8333, 0.5066], ["N", 0.5, 0.0, 0.5066], ["N", 0.6667, 0.3333, 0.5066], ["N", 0.8333, 0.6667, 0.5066], ["N", 0.8333, 0.1667, 0.5066], ["Ga", 0.0, 0.5, 0.4666], ["Ga", 0.1667, 0.8333, 0.4666], ["Ga", 0.0, 0.0, 0.4666], ["Ga", 0.1667, 0.3333, 0.4666], ["Ga", 0.3333, 0.6667, 0.4666], ["Ga", 0.3333, 0.1667, 0.4666], ["Ga", 0.5, 0.5, 0.4666], ["Ga", 0.6667, 0.8333, 0.4666], ["Ga", 0.5, 0.0, 0.4666], ["Ga", 0.6667, 0.3333, 0.4666], ["Ga", 0.8333, 0.6667, 0.4666], ["Ga", 0.8333, 0.1667, 0.4666], ["N", 0.1667, 0.6667, 0.4536], ["N", 0.3333, 1.0, 0.4536], ["N", 0.1667, 0.1667, 0.4536], ["N", 0.3333, 0.5, 0.4536], ["N", 0.5, 0.8333, 0.4536], ["N", 0.5, 0.3333, 0.4536], ["N", 0.6667, 0.6667, 0.4536], ["N", 0.8333, 1.0, 0.4536], ["N", 0.6667, 0.1667, 0.4536], ["N", 0.8333, 0.5, 0.4536], ["N", 0.0, 0.8333, 0.4536], ["N", 1.0, 0.3333, 0.4536], ["Ga", 0.1667, 0.6667, 0.4136], ["Ga", 0.3333, 1.0, 0.4136], ["Ga", 0.1667, 0.1667, 0.4136], ["Ga", 0.3333, 0.5, 0.4136], ["Ga", 0.5, 0.8333, 0.4136], ["Ga", 0.5, 0.3333, 0.4136], ["Ga", 0.6667, 0.6667, 0.4136], ["Ga", 0.8333, 1.0, 0.4136], ["Ga", 0.6667, 0.1667, 0.4136], ["Ga", 0.8333, 0.5, 0.4136], ["Ga", 0.0, 0.8333, 0.4136], ["Ga", 1.0, 0.3333, 0.4136], ["N", 0.0, 0.5, 0.4006], ["N", 0.1667, 0.8333, 0.4006], ["N", 0.0, 0.0, 0.4006], ["N", 0.1667, 0.3333, 0.4006], ["N", 0.3333, 0.6667, 0.4006], ["N", 0.3333, 0.1667, 0.4006], ["N", 0.5, 0.5, 0.4006], ["N", 0.6667, 0.8333, 0.4006], ["N", 0.5, 0.0, 0.4006], ["N", 0.6667, 0.3333, 0.4006], ["N", 0.8333, 0.6667, 0.4006], ["N", 0.8333, 0.1667, 0.4006], ["Ga", 0.0, 0.5, 0.3606], ["Ga", 0.1667, 0.8333, 0.3606], ["Ga", 0.0, 0.0, 0.3606], ["Ga", 0.1667, 0.3333, 0.3606], ["Ga", 0.3333, 0.6667, 0.3606], ["Ga", 0.3333, 0.1667, 0.3606], ["Ga", 0.5, 0.5, 0.3606], ["Ga", 0.6667, 0.8333, 0.3606], ["Ga", 0.5, 0.0, 0.3606], ["Ga", 0.6667, 0.3333, 0.3606], ["Ga", 0.8333, 0.6667, 0.3606], ["Ga", 0.8333, 0.1667, 0.3606], ["N", 0.1667, 0.6667, 0.3476], ["N", 0.3333, 1.0, 0.3476], ["N", 0.1667, 0.1667, 0.3476], ["N", 0.3333, 0.5, 0.3476], ["N", 0.5, 0.8333, 0.3476], ["N", 0.5, 0.3333, 0.3476], ["N", 0.6667, 0.6667, 0.3476], ["N", 0.8333, 1.0, 0.3476], ["N", 0.6667, 0.1667, 0.3476], ["N", 0.8333, 0.5, 0.3476], ["N", 0.0, 0.8333, 0.3476], ["N", 1.0, 0.3333, 0.3476], ["H", 0.3333, 1.0, 0.3267], ["H", 0.1667, 0.1667, 0.3267], ["H", 0.3333, 0.5, 0.3267], ["H", 0.5, 0.8333, 0.3267], ["H", 0.6667, 0.6667, 0.3267], ["H", 0.6667, 0.1667, 0.3267], ["H", 0.8333, 0.5, 0.3267], ["H", 0.0, 0.8333, 0.3267], ["H", 1.0, 0.3333, 0.3267], ["Ga", 0.9958, 0.4979, 0.0012], ["Ga", 0.1685, 0.8371, 0.9994], ["Ga", 0.0009, 0.0005, 0.0069], ["Ga", 0.1655, 0.3383, 0.999], ["Ga", 0.3318, 0.6697, 0.0014], ["Ga", 0.3412, 0.1682, 1.0], ["Ga", 0.4964, 0.5, 0.9992], ["Ga", 0.6651, 0.8307, 0.9993], ["Ga", 0.5048, 0.0015, 0.9988], ["Ga", 0.6669, 0.3327, 0.0008], ["Ga", 0.8295, 0.6634, 0.9983], ["Ga", 0.8356, 0.166, 0.9997], ["N", 0.1633, 0.6684, 0.0131], ["N", 0.3361, 0.9993, 0.013], ["N", 0.1699, 0.1697, 0.0119], ["N", 0.3298, 0.5014, 0.0135], ["N", 0.501, 0.8345, 0.0133], ["N", 0.5016, 0.3352, 0.0137], ["N", 0.6675, 0.667, 0.0128], ["N", 0.8326, 0.9985, 0.0132], ["N", 0.6697, 0.1662, 0.013], ["N", 0.8319, 0.501, 0.0137], ["N", 0.9985, 0.8315, 0.0125], ["N", 0.9987, 0.332, 0.0136], ["Ga", 0.1663, 0.6668, 0.0529], ["Ga", 0.3344, 0.9998, 0.0526], ["Ga", 0.1695, 0.1696, 0.0532], ["Ga", 0.3333, 0.5004, 0.0529], ["Ga", 0.5001, 0.8339, 0.0528], ["Ga", 0.5009, 0.3344, 0.053], ["Ga", 0.6668, 0.6664, 0.0524], ["Ga", 0.8309, 0.9997, 0.0536], ["Ga", 0.6667, 0.1665, 0.0527], ["Ga", 0.8328, 0.5001, 0.053], ["Ga", 0.9994, 0.8305, 0.0533], ["Ga", 0.9999, 0.3332, 0.053], ["N", 0.0, 0.5, 0.0661], ["N", 0.1667, 0.8333, 0.0661], ["N", 0.0, 0.0, 0.0661], ["N", 0.1667, 0.3333, 0.0661], ["N", 0.3333, 0.6667, 0.0661], ["N", 0.3333, 0.1667, 0.0661], ["N", 0.5, 0.5, 0.0661], ["N", 0.6667, 0.8333, 0.0661], ["N", 0.5, 0.0, 0.0661], ["N", 0.6667, 0.3333, 0.0661], ["N", 0.8333, 0.6667, 0.0661], ["N", 0.8333, 0.1667, 0.0661], ["Ga", 0.0, 0.5, 0.106], ["Ga", 0.1667, 0.8333, 0.106], ["Ga", 0.0, 0.0, 0.106], ["Ga", 0.1667, 0.3333, 0.106], ["Ga", 0.3333, 0.6667, 0.106], ["Ga", 0.3333, 0.1667, 0.106], ["Ga", 0.5, 0.5, 0.106], ["Ga", 0.6667, 0.8333, 0.106], ["Ga", 0.5, 0.0, 0.106], ["Ga", 0.6667, 0.3333, 0.106], ["Ga", 0.8333, 0.6667, 0.106], ["Ga", 0.8333, 0.1667, 0.106], ["N", 0.1667, 0.6667, 0.1191], ["N", 0.3333, 1.0, 0.1191], ["N", 0.1667, 0.1667, 0.1191], ["N", 0.3333, 0.5, 0.1191], ["N", 0.5, 0.8333, 0.1191], ["N", 0.5, 0.3333, 0.1191], ["N", 0.6667, 0.6667, 0.1191], ["N", 0.8333, 1.0, 0.1191], ["N", 0.6667, 0.1667, 0.1191], ["N", 0.8333, 0.5, 0.1191], ["N", 0.0, 0.8333, 0.1191], ["N", 1.0, 0.3333, 0.1191], ["Ga", 0.1667, 0.6667, 0.159], ["Ga", 0.3333, 1.0, 0.159], ["Ga", 0.1667, 0.1667, 0.159], ["Ga", 0.3333, 0.5, 0.159], ["Ga", 0.5, 0.8333, 0.159], ["Ga", 0.5, 0.3333, 0.159], ["Ga", 0.6667, 0.6667, 0.159], ["Ga", 0.8333, 1.0, 0.159], ["Ga", 0.6667, 0.1667, 0.159], ["Ga", 0.8333, 0.5, 0.159], ["Ga", 0.0, 0.8333, 0.159], ["Ga", 1.0, 0.3333, 0.159], ["N", 0.0, 0.5, 0.1721], ["N", 0.1667, 0.8333, 0.1721], ["N", 0.0, 0.0, 0.1721], ["N", 0.1667, 0.3333, 0.1721], ["N", 0.3333, 0.6667, 0.1721], ["N", 0.3333, 0.1667, 0.1721], ["N", 0.5, 0.5, 0.1721], ["N", 0.6667, 0.8333, 0.1721], ["N", 0.5, 0.0, 0.1721], ["N", 0.6667, 0.3333, 0.1721], ["N", 0.8333, 0.6667, 0.1721], ["N", 0.8333, 0.1667, 0.1721], ["Ga", 0.0, 0.5, 0.212], ["Ga", 0.1667, 0.8333, 0.212], ["Ga", 0.0, 0.0, 0.212], ["Ga", 0.1667, 0.3333, 0.212], ["Ga", 0.3333, 0.6667, 0.212], ["Ga", 0.3333, 0.1667, 0.212], ["Ga", 0.5, 0.5, 0.212], ["Ga", 0.6667, 0.8333, 0.212], ["Ga", 0.5, 0.0, 0.212], ["Ga", 0.6667, 0.3333, 0.212], ["Ga", 0.8333, 0.6667, 0.212], ["Ga", 0.8333, 0.1667, 0.212], ["N", 0.1667, 0.6667, 0.2251], ["N", 0.3333, 1.0, 0.2251], ["N", 0.1667, 0.1667, 0.2251], ["N", 0.3333, 0.5, 0.2251], ["N", 0.5, 0.8333, 0.2251], ["N", 0.5, 0.3333, 0.2251], ["N", 0.6667, 0.6667, 0.2251], ["N", 0.8333, 1.0, 0.2251], ["N", 0.6667, 0.1667, 0.2251], ["N", 0.8333, 0.5, 0.2251], ["N", 0.0, 0.8333, 0.2251], ["N", 1.0, 0.3333, 0.2251], ["H", 0.3333, 1.0, 0.2459], ["H", 0.1667, 0.1667, 0.2459], ["H", 0.3333, 0.5, 0.2459], ["H", 0.5, 0.8333, 0.2459], ["H", 0.6667, 0.6667, 0.2459], ["H", 0.6667, 0.1667, 0.2459], ["H", 0.8333, 0.5, 0.2459], ["H", 0.0, 0.8333, 0.2459], ["H", 1.0, 0.3333, 0.2459], ["Sc", 0.0524, 0.513, 0.8851], ["Zn", 0.8313, 0.8384, 0.6278], ["O", 0.3239, 0.6824, 0.9632], ["Zn", 0.45, 0.4623, 0.6875], ["O", 0.1666, 0.9904, 0.7049], ["Zn", 0.3408, 0.3267, 0.9439], ["Sc", 0.6466, 0.3956, 0.7935], ["Sc", 0.1617, 0.5146, 0.9403], ["O", 0.0946, 0.4767, 0.7049], ["Sc", 0.1746, 0.5084, 0.634], ["Sc", 0.2152, 0.1767, 0.7302], ["O", 0.5286, 0.8213, 0.9138], ["Zn", 0.4843, 0.5042, 0.8345], ["Sc", 0.6586, 0.4871, 0.6344], ["O", 0.0077, 0.6962, 0.7019], ["O", 0.0329, 0.15, 0.7104], ["N", 0.485, 0.5021, 0.9616], ["O", 0.8769, 0.8442, 0.7022], ["O", 0.3886, 0.9851, 0.6853], ["Zn", 0.4764, 0.0467, 0.7915], ["O", 0.2186, 0.6926, 0.8117], ["O", 0.0504, 0.8675, 0.6532], ["Zn", 0.8591, 0.5668, 0.7583], ["Zn", 0.6471, 0.9804, 0.6275], ["Sc", 0.1447, 0.3449, 0.6887], ["O", 0.5234, 0.0544, 0.7523], ["O", 0.1952, 0.236, 0.7697], ["O", 0.3402, 0.661, 0.6111], ["Sc", 0.675, 0.9884, 0.9354], ["N", 0.682, 0.3387, 0.6131], ["Zn", 0.3411, 0.8516, 0.9434], ["Zn", 0.6689, 0.719, 0.7355], ["N", 0.3693, 0.5265, 0.81], ["Zn", 0.6489, 0.4943, 0.9489], ["Zn", 0.4385, 0.1944, 0.8366], ["O", 0.1638, 0.8314, 0.6074], ["O", 0.4985, 0.5483, 0.8729], ["O", 0.9875, 0.4898, 0.9636], ["O", 0.3275, 0.1631, 0.6113], ["Sc", 0.0099, 0.1886, 0.9327], ["O", 0.8451, 0.0634, 0.9096], ["Zn", 0.2098, 0.0174, 0.9392], ["O", 0.1022, 0.6412, 0.9171], ["O", 0.162, 0.8456, 0.9614], ["N", 0.501, 0.4975, 0.6134], ["O", 0.0025, 0.3447, 0.6537], ["Sc", 0.5173, 0.1811, 0.9354], ["Sc", 0.5054, 0.6619, 0.6356], ["Zn", 0.7159, 0.8655, 0.6816], ["O", 0.4604, 0.1926, 0.8745], ["Zn", 0.504, 0.3817, 0.8831], ["O", 0.8318, 0.6506, 0.9605], ["Sc", 0.8059, 0.6521, 0.6882], ["O", 0.1779, 0.4932, 0.7638], ["Zn", 0.0468, 0.2891, 0.7726], ["O", 0.352, 0.9937, 0.9185], ["Sc", 0.8346, 0.3132, 0.8257], ["O", 0.8527, 0.5383, 0.6592], ["O", 0.6564, 0.8362, 0.9622], ["Zn", 0.1995, 0.4787, 0.829], ["O", 0.5352, 0.9011, 0.7968], ["O", 0.215, 0.5459, 0.8652], ["O", 0.6577, 0.2199, 0.8005], ["Zn", 0.2959, 0.8684, 0.8303], ["O", 0.5189, 0.008, 0.9612], ["Zn", 0.4877, 0.8792, 0.694], ["Zn", 0.5888, 0.9706, 0.8375], ["O", 0.8327, 0.7231, 0.7516], ["O", 0.8829, 0.3872, 0.8648], ["O", 0.1727, 0.6858, 0.6537], ["Sc", 0.352, 0.0017, 0.7289], ["O", 0.348, 0.8042, 0.7275], ["N", 0.6592, 0.9015, 0.7183], ["O", 0.4981, 0.6702, 0.757], ["Sc", 0.0213, 0.8233, 0.7338], ["O", 0.8667, 0.1737, 0.7575], ["Zn", 0.1601, 0.9975, 0.6234], ["O", 0.8257, 0.1561, 0.6111], ["Zn", 0.4306, 0.1741, 0.6803], ["O", 0.3223, 0.5553, 0.9166], ["Sc", 0.0711, 0.5638, 0.7882], ["O", 0.061, 0.6728, 0.7553], ["Sc", 0.9958, 0.171, 0.6326], ["Zn", 0.5606, 0.3842, 0.734], ["Sc", 0.5241, 0.8609, 0.7514], ["Sc", 0.4844, 0.6697, 0.9428], ["Zn", 0.83, 0.3155, 0.9465], ["Sc", 0.8129, 0.1984, 0.886], ["Zn", 0.1789, 0.8393, 0.6796], ["O", 0.0222, 0.3666, 0.81], ["Zn", 0.7198, 0.2128, 0.7597], ["Zn", 0.8424, 0.0607, 0.7263], ["O", 0.1609, 0.3388, 0.6104], ["O", 0.7221, 0.3823, 0.7496], ["Zn", 0.3274, 0.8261, 0.6269], ["O", 0.8623, 0.4936, 0.7996], ["O", 0.6844, 0.1775, 0.9174], ["O", 0.687, 0.6754, 0.6573], ["O", 0.3261, 0.5013, 0.6601], ["Sc", 0.4099, 0.6701, 0.882], ["O", 0.1544, 0.348, 0.9616], ["O", 0.758, 0.1268, 0.8477], ["Zn", 0.8479, 0.3397, 0.6268], ["O", 0.5694, 0.3927, 0.8304], ["Zn", 0.5103, 0.1706, 0.621], ["O", 0.014, 0.5161, 0.61], ["O", 0.8481, 0.1549, 0.962], ["O", 0.4917, 0.3421, 0.662], ["O", 0.6223, 0.5497, 0.71], ["Zn", 0.3342, 0.334, 0.6313], ["Zn", 0.1816, 0.614, 0.7328], ["N", 0.4215, 0.8617, 0.8588], ["O", 0.4984, 0.4006, 0.7705], ["Zn", 0.9955, 0.53, 0.6822], ["Zn", 0.414, 0.713, 0.8056], ["O", 0.362, 0.1686, 0.9632], ["O", 0.6616, 0.8238, 0.6098], ["O", 0.8362, 0.6703, 0.6105], ["O", 0.2997, 0.3745, 0.7147], ["O", 0.53, 0.3589, 0.9207], ["O", 0.1547, 0.1948, 0.6587], ["O", 0.8625, 0.9944, 0.6557], ["O", 0.1652, 0.1536, 0.9284], ["O", 0.0029, 0.3514, 0.9129], ["Zn", 0.9994, 0.6676, 0.9458], ["Sc", 0.0281, 0.0076, 0.68], ["Zn", 0.2382, 0.1033, 0.7877], ["Zn", 0.4165, 0.001, 0.8814], ["N", 0.4882, 0.9917, 0.6135], ["Sc", 0.0043, 0.6801, 0.631], ["O", 0.5467, 0.8398, 0.6596], ["O", 0.1964, 0.9935, 0.7539], ["N", 0.3264, 0.0432, 0.8132], ["Sc", 0.3613, 0.4717, 0.7691], ["O", 0.9986, 0.008, 0.6086], ["O", 0.4165, 0.206, 0.7197], ["O", 0.6743, 0.3294, 0.9632]]}, "definitions": "The barrier for holes is the channel's valence edge less the insulator's, and that for electrons is the insulator's conduction edge less the channel's. By our own rule, the glass's valence edge passes over one filled level for every 20 anions, which in oxides usually puts it 0.2 to 0.7 eV under the highest, and with nitrogen can put it further. Its conduction edge passes over up to as many empty levels that are spread over fewer than ten atoms.", "run_times": ["r²SCAN and HSE06 on the channel's crystal (4 atoms): 11 s on 16 vCPUs (Intel Xeon).", "melt, quench and vibrations of the glass with PET-MAD, 6 runs (124 atoms): 908 to 1,030 s each on 4 vCPUs (Intel Xeon).", "r²SCAN relaxation of the glass in the DFT code, 6 runs (124 atoms): 237 to 978 s each on 16 vCPUs (Intel Xeon).", "levels of the glass in the DFT code, once with HSE06 and twice with dielectric-dependent PBE0, 6 runs (124 atoms): 455 to 862 s each on 16 vCPUs (AMD EPYC, Intel Xeon).", "melt and quench of the insulator on the channel with PET-MAD, 10 runs (305 atoms): 1,320 to 2,034 s each on 16 vCPUs (AMD EPYC).", "r²SCAN relaxation of the stack in the DFT code, 10 runs (395 atoms): 341 to 749 s each on 16 vCPUs (AMD EPYC, Intel Xeon)."]}